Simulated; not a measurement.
{"fragment": "Rh(CH2CHCH2)(CH2CHCH)", "formula": "RhC6H9", "face": "MnP-type RhSi(011)", "about": "Part of a network of reactions for the thermal atomic layer deposition of RhSi on itself. The slab was cut from the crystal at rev-vdW-DF2's lattice (a = 5.570, b = 3.107, c = 6.393 Å), and is 7.0 Å thick, with its lowest 50% of atoms held and Si outermost. In rev-vdW-DF2 it had the lowest surface energy of 38 endings of 9 low-index faces that aren't polar, each in its smallest cell, at chemical potentials midway between those of the film's equilibria with its two neighbouring solids. In rev-vdW-DF2's tests of this slab with Cl, CO and an adatom, a finer k-mesh than the energies' moved an energy of adsorption by up to 0.02 eV (1.2%), and more held layers by 0.05 eV (3.8%), where the percentages are of those energies' mean size. The film is taken to be this form of the crystal, though it may grow in another, or be amorphous.", "method": "Plane-wave PAW DFT. rev-vdW-DF2 made the structures and vibrations, from starts that learned potentials proposed, and r²SCAN+rVV10, optB88-vdW and RPBE are single points on those structures. optB88-vdW is close kin to rev-vdW-DF2, so their agreement shows little, and RPBE has no dispersion, so it binds large fragments too weakly. A star marks what is adsorbed. Each fragment is alone in its cell on a clean face, where a film that grows is crowded and rough. Energies are electronic, with no zero-point energy unless they say so. The slab is Rh48Si48, with its lowest 48 atoms held, in a cell of 1.58 nm² by 25 Å, with a dipole correction. Its k-mesh is 2×2 shifted for structures and 2×2 shifted for energies, which are extrapolated from a Gaussian smearing of 0.2 eV. Each energy had a search for lower electronic states. rev-vdW-DF2's also tested for a magnet, and the other methods have spin only where it found one. Free molecules and solids were relaxed in rev-vdW-DF2 too, in cells and meshes of their own, and each method has one cutoff for them and the slab. Atoms count as bonded within 1.22 times the sum of their covalent radii plus 0.1 Å, and hollows of different stacking aren't told apart. Wavenumbers are with the slab held still, so by the reduced mass the stretch of a bond to one of its atoms is too low, by up to about half where that atom is much the lighter.", "search": "The learned potential PET-MAD relaxed 112 starts, which were made by docking it at random sites. It then tried 96 changes to the lowest. Another learned potential relaxed 144 more starts. DFT relaxed 4 of the proposed structures.", "known_errors": ["Against 9 binding energies of H, O and small molecules on Ru, Rh and Ir, derived from measurements, the mean absolute error was 0.33 eV (29% of the mean size) in rev-vdW-DF2, 0.49 (43%) in r²SCAN+rVV10, 0.33 (29%) in optB88-vdW and 0.29 (25%) in RPBE. In rev-vdW-DF2, all of them were too strong. RPBE's error is mostly that of NH₃ and two alkanes, which it binds too weakly or not at all. In rev-vdW-DF2, 7 differences between them of over 0.2 eV (0.61 on average) were 25% off, and 100% had the right sign. So rev-vdW-DF2 missed our pass mark (0.2 eV and 25%, with differences under 50% off and 85% right in sign). Trends between faces are barely tested. No measured case had a halogen, a precursor or a large ligand, or was on Mo or a compound.", "In all 26 whole reactions that were checked against tabulated enthalpies (of metal halides, carbonyls and RuO₄), all four methods put the way from the gaseous precursor to the film too far uphill, by a mean 1.6 to 1.9 eV a molecule (47% to 57% of the mean size). Their spread doesn't show this error, and how it's shared among the steps is unknown.", "A random 75 early fragments were searched again, about three times as hard and from another seed. In rev-vdW-DF2 that found a state over 0.1 eV lower (3% of a mean formation energy) in 6 of them, by at most 0.8 eV. The larger ones among them had had about 50 to 65 starts on PET-MAD, where later ones have 112."], "first_starts_that_became_something_else_on_PET-MAD": {"Rh(CH2CHCH)* + CH2CHCH2*": 2}, "formation_energy_eV": {"reaction": "Rh(solid) + 6 CH4(g) → Rh(CH2CHCH2)(CH2CHCH)* + 7.5 H2(g)", "rev-vdW-DF2": 4.91, "r²SCAN+rVV10": 5.41, "optB88-vdW": 4.86, "RPBE": 6.9, "range": "2.04 eV, 37% of their mean size (0.55 eV without RPBE)", "signs": "agree"}, "in_rev-vdW-DF2": {"bonded": "Rh to 3 Rh and 2 Si; C to 1 Si; C to 1 Rh and 1 Si", "bonds_to_the_slab_Å": {"Rh1–Si(s)": [2.37, 2.54], "Rh1–Rh(s)": [2.75, 2.82, 2.87], "C2–Si(s)": [1.96], "C10–Si(s)": [1.87], "C10–Rh(s)": [2.21]}, "own_bonds_Å": {"Rh1–C5": 2.4, "C2–C5": 1.5, "Rh1–C7": 2.21, "C5–C7": 1.4, "Rh1–C12": 2.5, "C10–C12": 1.43, "Rh1–C14": 2.18, "C12–C14": 1.42}, "bader_charge_e": -1.47, "bader_charges_e": {"Rh1": -0.05, "C2": -0.58, "C5": -0.05, "C7": -0.09, "C10": -0.79, "C12": -0.06, "C14": -0.09}, "work_function_eV": {"clean": 4.84, "with_it": 4.41}, "d_band_centre_of_the_bonded_atoms_when_clean_eV": -2.07, "largest_move_of_a_slab_atom_Å": 0.3, "poses_and_their_eV_above_it_on_the_structures_mesh": [["Rh to 3 Rh and 2 Si; C to 1 Si; C to 1 Rh and 1 Si", 0.0], ["Rh to 3 Rh and 3 Si; C to 1 Si (×3)", 0.02], ["Rh to 2 Rh and 1 Si; C to 1 Si; C to 1 Rh and 1 Si", 0.25]], "structure_Å": "Rh1 0.00 0.00 1.07; C2 -0.17 -3.40 2.04; H3 0.40 -4.00 2.77; H4 -1.22 -3.74 2.09; C5 -0.08 -1.96 2.45; H6 0.84 -1.71 3.00; C7 -1.18 -1.10 2.58; H8 -1.23 -0.38 3.40; H9 -2.15 -1.46 2.24; C10 2.79 1.70 1.32; H11 2.31 2.69 1.36; C12 2.12 0.75 2.15; H13 2.65 -0.18 2.41; C14 0.88 1.03 2.77; H15 0.63 0.49 3.69; H16 0.53 2.07 2.75; Si(s) 0.01 0.26 -1.46; Rh(s) 0.75 -1.93 -0.92; Rh(s) -1.93 -0.97 -0.62; Rh(s) 2.23 0.65 -0.54; Si(s) -1.73 1.38 0.24; Si(s) 0.40 -4.04 0.27; Si(s) 4.31 1.79 0.24"}, "doubts": ["Some of these results are doubtful; see the notes after them."], "notes_on_the_results": {"doubts": ["In DFT 1 of its 4 starts didn't stay whole, and the lowest of those became Rh(CH2CHCH2)* + CH2CHCH*, so this minimum may be a high and short-lived one, whose energy is no guide to how strongly the face binds it."]}, "run_times": ["a search for a fragment's poses with the learned potential PET-MAD (112 atoms): 1,095 s on 16 vCPUs (Intel Xeon).", "relaxations with a learned potential, and not DFT (112 atoms): 45 s on one shared H100.", "rev-vdW-DF2 relaxation of a slab, 5 runs (96 to 112 atoms): 34 to 1,145 s each on 16 vCPUs (AMD EPYC, Intel Xeon).", "rev-vdW-DF2 single point on a slab, with a search for lower electronic states, 4 runs (96 to 112 atoms): 30 to 329 s each on 16 vCPUs (AMD EPYC).", "r²SCAN+rVV10 single point on a slab, with a search for lower electronic states, 2 runs (96 to 112 atoms): 138 to 167 s each on 16 vCPUs (AMD EPYC).", "optB88-vdW single point on a slab, with a search for lower electronic states, 2 runs (96 to 112 atoms): 26 to 41 s each on 16 vCPUs (AMD EPYC).", "RPBE single point on a slab, with a search for lower electronic states, 2 runs (96 to 112 atoms): 19 to 81 s each on 16 vCPUs (AMD EPYC, Intel Xeon).", "rev-vdW-DF2 force constants of an adsorbate by finite differences in the DFT code, 3 runs (112 atoms): 565 to 1,233 s each on 16 vCPUs (AMD EPYC, Intel Xeon)."]}